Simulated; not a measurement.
{"subject": "A step of wet etching: the W–N bond of WO₂(OH)–NHWO₂OH, attacked in water by HO₂⁻, keeping its O–O bond, with 3 further water molecules", "context": "The cluster is a free molecule that stands for one site of the oxidised surface of a nitride of W, with no lattice to hold it. A metal starts with at most four neighbours here, fewer than it has in many solids, and so may react far more easily than its film. Its levels include its uptake of water, which is taken to be fast, so they aren't like for like with a nonmetal's. It can take up only the case's own few waters, which it shares with any second metal, so it may still have too few. The etchant is met in the SC-1 clean. Clusters and etchants are crossed systematically, so this needn't be a workable etch, and one step's rate isn't a film's etch rate.", "cluster_smiles": "[O]=[W](=[O])([OH])[NH:2][W:1](=[O])(=[O])[OH]", "etchant_smiles": "[O-:3]O", "numbered_atoms": "1 is the centre, 2 leaves it, and 3 or an atom like it attacks. Protons on N, O, S and halogens are free to move, so the names are of the starting forms.", "total_charge": -1, "method": {"search": "A learned potential (OrbMol-v2), with a correction for the solvent that we fitted to DFT, searched at random for the complexes, intermediates and saddles, with protons passing directly or by way of the other molecules. It kept only paths on which the named etchant breaks the named bond, though a water may bind the centre too, and which leave the cluster's other bonds whole. So an attack by another of the molecules, on another bond or on a capping group may be faster. It also left out structures with a further bridge to a metal, which can be much lower. Most of that search ran on a quicker network that we taught to copy the potential, which then refined the lowest. A second search tried more of the waters on each metal, and other ways of sharing them and their protons, at the minima and saddles of the likelier paths, and a third did so again at those that then seemed to decide the barrier. DFT converged those that seemed clearly lower, and ωB97M-V chose among them. B3LYP-D4 binds each of a metal's ligands about 10 kJ/mol more weakly than ωB97M-V. That, and its liking for H₃O⁺, were then allowed for in choosing those forms, the paths and the side wells. All structures are closed shells, so no path by way of radicals, or of the solid's own electrons and holes, was searched.", "structures_and_vibrations": "B3LYP-D4 in PySCF, in a C-PCM continuum of water with SMD's radii (but at least 2 Å for metals), then converged the lowest candidates, followed each saddle downhill to both its ends by relaxations in short steps, and gave the vibrations, by differences of its forces. Its basis is def2-SVP on H to F, and def2-TZVP on heavier atoms without the main groups' f functions, with diffuse functions on N, chalcogens and halogens. Every structure, vibration and energy here is from DFT or beyond. ", "energies": "Final energies are single points by PySCF, in the def2-TZVPD basis with density fitting, in SMD's continuum of water at 25 °C, with SMD18's radii for Br and I and at least 2 Å for each metal. Elements past Kr have def2's scalar-relativistic core potentials, and there is no other relativity, no spin–orbit coupling and no counterpoise correction. The second continuum is C-PCM, with 1.2 times the van der Waals radii (1.32 Å for H, and at least 2.4 Å for metals) and no surface tensions. The values in a vacuum are on the same structures. There most ions with two or more negative charges don't bind their last electrons, which only the basis holds in. CCSD(T) is a composite estimate of its basis limit in a vacuum, with ωB97M-V's solvation energy added: Hartree–Fock in quadruple zeta, MP2's correlation extrapolated from triple and quadruple zeta (both by PySCF), and Psi4's DLPNO-CCSD(T) less its local MP2 in triple zeta, with its normal cut-offs, but for a tight one on pairs and looser ones on triples. The bases are jun-cc-pV(n+d)Z for H, B to F and Al to Cl, cc-pwCVnZ for the d block, and aug-cc-pwCVnZ less its highest diffuse shell for the heavier p block, with core potentials from Cu on. The d block's outer cores and the heavier p block's d shells are correlated, and other cores are frozen. On 14 small reactions of ours, the local approximation was 0.014 eV (0.6% of their mean size) from canonical CCSD(T) on average, and at most 0.04 eV (3%), and bound every complex a little too weakly.", "charges_and_bond_orders": "Charges, Wiberg's bond orders (both in intrinsic atomic orbitals) and frontier levels are ωB97M-V's in SMD. Atoms are numbered by their lines in that point's own structure, and angles are in degrees.", "free_energies": "A free energy adds to each method's energy the zero-point and thermal terms of a rigid rotor and harmonic oscillator, with Grimme's free-rotor entropy for soft modes, at 1 mol/L. Each state is the lowest arrangement that was found for it, with no symmetry number or entropy of conformers, so values are for one bond. Changes of conformer and of hydrogen bonds, the moves of protons away from an intermediate's centre or within the reactants' and products' complexes, and a metal's uptake of water are all taken to be fast.", "barriers_and_rates": "The barrier is the largest rise in free energy along the path, from the separate reactants, their complex, or any intermediate that is reached before that rise's top. B3LYP-D4, with estimated thermal terms, judges which minima off the path are so reached. But where such a minimum seemed deep enough to raise the barrier, and its way in lay within about 30 kJ/mol of that top, ωB97M-V at 25 °C settles it for all methods. Every method's barrier is along the path that is lowest by ωB97M-V, which needn't be its own lowest. Rates are Eyring's, with no tunnelling or recrossing. The continuum is that of pure water at 25 °C at every temperature, which is a rough stand-in for a hot or concentrated bath, and its own entropy is counted in the energy. Bringing molecules together costs a gas's entropy here, so a barrier from the separate reactants probably grows too fast with temperature, by roughly 15 kJ/mol in 100 K, and these rates give no reliable activation energy."}, "known_errors": "These calculations missed their check against measurements, in every method. On 31 measured rates of molecules in water, ωB97M-V's barriers are 13 kJ/mol (17%) off on average, which is over a hundredfold in rate. It orders 49 of 53 clearly different pairs of molecules' rates rightly, but its differences are about as far off as the measured ones are large. Against 19 etch rates of Si, Ge and their compounds, each taken as one site's barrier, it's 27 kJ/mol (30%) off, and orders only 16 of 21 clear pairs rightly, so it doesn't predict selectivities. Its 22 activation energies are 30 kJ/mol (51%) too low on average. No molecule tested an oxidation, fluoride's attack on Si, or any bond of Si or Ge but Si–O, and nothing tested HfO₂, ZrO₂, a low-k film or any III–V compound but AlN. For metals, ωB97M-V's barriers are 15 kJ/mol (29%) too low on average for eight exchanges on dissolved Al and Ga. Against nine etch rates of metals' oxides they are 44 (54%) too low, and order only 8 of 14 clear pairs rightly. In our own tests, three new searches in place of the one, with an earlier and less thorough way of following them up, moved 102 barriers by 4 kJ/mol (6%) on average, 13 of them by over 10, and by at most 26. Converging and vibrating the structures again in a triple-zeta basis on every atom moved 21 smaller cases' barriers by 1.2 kJ/mol (1.4%) on average, and by at most 4. The forces leave out the grid's response. Adding it, on a finer grid, moved 34 structures' free energies by 0.3 kJ/mol on average (0.4% of a typical barrier), and by at most 3.", "separate_reactants": {"about": "The zero of every level is the cluster alone at 1 mol/L, and the etchant together with its waters at 1 mol/L, each in the continuum. Its metal has taken up no more water there, so the other levels include any that it then binds. The etchant's waters are arranged as in a further search, for forms with fewer hydrogen bonds, whose softer vibrations lower the free energy. ", "cluster": {"centre": "W6", "centre's_charge": 2.09, "centre's_neighbours": [{"atoms": "W6–N5", "group": "NH(W), which leaves", "length_ang": 1.965, "bond_order": 0.86, "charge": -1.01, "hydrogen_bonds_accepted": 0}, {"atoms": "W6–O7", "group": "O", "length_ang": 1.73, "bond_order": 1.67, "charge": -0.71, "hydrogen_bonds_accepted": 0, "angle_from_the_leaving_atom": 108}, {"atoms": "W6–O8", "group": "OH", "length_ang": 1.885, "bond_order": 0.89, "charge": -0.78, "hydrogen_bonds_accepted": 0, "angle_from_the_leaving_atom": 112}, {"atoms": "W6–O9", "group": "O", "length_ang": 1.725, "bond_order": 1.7, "charge": -0.7, "hydrogen_bonds_accepted": 0, "angle_from_the_leaving_atom": 108}], "highest_filled_eV": -10.733, "lowest_empty_eV": -0.063}, "etchant_with_its_waters": {"molecules": "HO₂⁻ + 3 H₂O", "highest_filled_eV": -8.871, "imaginary_modes_counted_as_real_per_cm": ["54i"]}}, "mechanism": "binding first: the metal takes a new group, beside its waters or in place of one, and the bond breaks afterwards", "lowest_path_found": [{"point": "the reactants' complex", "molecules": "W₂H₆NO₈⁻ + H₂O₂ + H₂O", "free_energy_at_25_C_kJ_per_mol": {"ωB97M-V": -97.7, "PBE0-D3(BJ)": -93.3, "r²SCAN-D4": -106.2, "LC-ωPBE-D3(BJ)": -102.7, "ωB97M-V in C-PCM": -130.0}, "energy_without_thermal_terms_by_ωB97M-V_kJ_per_mol": -209.2, "centre": "W6", "centre's_charge": 2.08, "centre's_neighbours": [{"atoms": "W6–N5", "group": "NH₂(W), which leaves", "length_ang": 2.201, "bond_order": 0.47, "charge": -0.95, "hydrogen_bonds_accepted": 0}, {"atoms": "W6–O7", "group": "O", "length_ang": 1.753, "bond_order": 1.54, "charge": -0.76, "hydrogen_bonds_accepted": 1, "angle_from_the_leaving_atom": 130}, {"atoms": "W6–O8", "group": "O", "length_ang": 1.735, "bond_order": 1.66, "charge": -0.72, "hydrogen_bonds_accepted": 0, "angle_from_the_leaving_atom": 121}, {"atoms": "W6–O9", "group": "OH", "length_ang": 1.99, "bond_order": 0.65, "charge": -0.85, "hydrogen_bonds_accepted": 1, "angle_from_the_leaving_atom": 73}, {"atoms": "W6–O12", "group": "OH", "length_ang": 1.927, "bond_order": 0.82, "charge": -0.82, "hydrogen_bonds_accepted": 0, "angle_from_the_leaving_atom": 78}]}, {"point": "saddle 1", "what": "Between the two ends of its descents, W6–O11 forms.", "unstable_mode_per_cm": "59i", "that_mode_mostly_changes": ["W6–O11"], "free_energy_at_25_C_kJ_per_mol": {"ωB97M-V": -91.6, "PBE0-D3(BJ)": -82.3, "r²SCAN-D4": -98.3, "LC-ωPBE-D3(BJ)": -91.0, "ωB97M-V in C-PCM": -128.6}, "energy_without_thermal_terms_by_ωB97M-V_kJ_per_mol": -198.7, "centre": "W6", "centre's_charge": 2.02, "centre's_neighbours": [{"atoms": "W6–N5", "group": "NH₂(W), which leaves", "length_ang": 2.045, "bond_order": 0.68, "charge": -0.97, "hydrogen_bonds_accepted": 0}, {"atoms": "W6–O7", "group": "O", "length_ang": 1.757, "bond_order": 1.52, "charge": -0.78, "hydrogen_bonds_accepted": 1, "angle_from_the_leaving_atom": 104}, {"atoms": "W6–O8", "group": "O", "length_ang": 1.75, "bond_order": 1.56, "charge": -0.8, "hydrogen_bonds_accepted": 0, "angle_from_the_leaving_atom": 113}, {"atoms": "W6–O9", "group": "O", "length_ang": 1.781, "bond_order": 1.36, "charge": -0.82, "hydrogen_bonds_accepted": 2, "angle_from_the_leaving_atom": 112}, {"atoms": "W6–O11", "group": "OH(O)", "length_ang": 2.977, "bond_order": 0.06, "charge": -0.44, "hydrogen_bonds_accepted": 0, "angle_from_the_leaving_atom": 70}]}, {"point": "intermediate 1", "what": "an intermediate with the bond whole, and a new group other than water on the metal", "molecules": "W₂H₈NO₁₀⁻ + H₂O", "free_energy_at_25_C_kJ_per_mol": {"ωB97M-V": -94.6, "PBE0-D3(BJ)": -84.6, "r²SCAN-D4": -103.5, "LC-ωPBE-D3(BJ)": -94.4, "ωB97M-V in C-PCM": -133.9}, "energy_without_thermal_terms_by_ωB97M-V_kJ_per_mol": -202.5, "centre": "W6", "centre's_charge": 2.0, "centre's_neighbours": [{"atoms": "W6–N5", "group": "NH₂(W), which leaves", "length_ang": 2.066, "bond_order": 0.65, "charge": -0.98, "hydrogen_bonds_accepted": 0}, {"atoms": "W6–O7", "group": "O", "length_ang": 1.759, "bond_order": 1.51, "charge": -0.78, "hydrogen_bonds_accepted": 1, "angle_from_the_leaving_atom": 98}, {"atoms": "W6–O8", "group": "O", "length_ang": 1.751, "bond_order": 1.55, "charge": -0.8, "hydrogen_bonds_accepted": 0, "angle_from_the_leaving_atom": 116}, {"atoms": "W6–O9", "group": "O", "length_ang": 1.786, "bond_order": 1.33, "charge": -0.84, "hydrogen_bonds_accepted": 2, "angle_from_the_leaving_atom": 116}, {"atoms": "W6–O11", "group": "OH(O)", "length_ang": 2.558, "bond_order": 0.14, "charge": -0.42, "hydrogen_bonds_accepted": 0, "angle_from_the_leaving_atom": 71}]}, {"point": "saddle 2", "what": "Between the two ends of its descents, H16 moves from O11 to O14.", "unstable_mode_per_cm": "420i", "that_mode_mostly_changes": ["O14–H16", "O11–H16"], "free_energy_at_25_C_kJ_per_mol": {"ωB97M-V": -98.3, "PBE0-D3(BJ)": -79.8, "r²SCAN-D4": -106.7, "LC-ωPBE-D3(BJ)": -102.6, "ωB97M-V in C-PCM": -147.1}, "energy_without_thermal_terms_by_ωB97M-V_kJ_per_mol": -190.8, "note": "By ωB97M-V, with the thermal terms, it lies under a neighbouring minimum, and so is no barrier from that side.", "centre": "W6", "centre's_charge": 2.03, "centre's_neighbours": [{"atoms": "W6–N5", "group": "NH₂(W), which leaves", "length_ang": 2.421, "bond_order": 0.26, "charge": -0.96, "hydrogen_bonds_accepted": 0}, {"atoms": "W6–O7", "group": "O", "length_ang": 1.746, "bond_order": 1.61, "charge": -0.76, "hydrogen_bonds_accepted": 0, "angle_from_the_leaving_atom": 86}, {"atoms": "W6–O8", "group": "O", "length_ang": 1.748, "bond_order": 1.61, "charge": -0.75, "hydrogen_bonds_accepted": 0, "angle_from_the_leaving_atom": 169}, {"atoms": "W6–O9", "group": "OH", "length_ang": 1.952, "bond_order": 0.73, "charge": -0.84, "hydrogen_bonds_accepted": 1, "angle_from_the_leaving_atom": 82}, {"atoms": "W6–O11", "group": "OH(O)", "length_ang": 2.298, "bond_order": 0.25, "charge": -0.48, "hydrogen_bonds_accepted": 0, "angle_from_the_leaving_atom": 79}, {"atoms": "W6–O13", "group": "OH", "length_ang": 1.949, "bond_order": 0.74, "charge": -0.85, "hydrogen_bonds_accepted": 0, "angle_from_the_leaving_atom": 79}], "other_changing_bonds": [{"atoms": "O11–H16", "length_ang": 1.182, "bond_order": 0.44}, {"atoms": "O14–H16", "length_ang": 1.225, "bond_order": 0.4}]}, {"point": "intermediate 2", "what": "an intermediate with the bond whole, and a new group other than water on the metal", "molecules": "W₂H₈NO₁₀⁻ + H₂O", "free_energy_at_25_C_kJ_per_mol": {"ωB97M-V": -102.3, "PBE0-D3(BJ)": -88.9, "r²SCAN-D4": -111.7, "LC-ωPBE-D3(BJ)": -104.8, "ωB97M-V in C-PCM": -142.4}, "energy_without_thermal_terms_by_ωB97M-V_kJ_per_mol": -200.3, "centre": "W6", "centre's_charge": 2.05, "centre's_neighbours": [{"atoms": "W6–N5", "group": "NH₂(W), which leaves", "length_ang": 2.161, "bond_order": 0.52, "charge": -0.98, "hydrogen_bonds_accepted": 0}, {"atoms": "W6–O7", "group": "OH", "length_ang": 1.892, "bond_order": 0.9, "charge": -0.81, "hydrogen_bonds_accepted": 0, "angle_from_the_leaving_atom": 82}, {"atoms": "W6–O8", "group": "O", "length_ang": 1.746, "bond_order": 1.6, "charge": -0.77, "hydrogen_bonds_accepted": 0, "angle_from_the_leaving_atom": 126}, {"atoms": "W6–O9", "group": "O", "length_ang": 1.746, "bond_order": 1.58, "charge": -0.78, "hydrogen_bonds_accepted": 0, "angle_from_the_leaving_atom": 122}, {"atoms": "W6–O11", "group": "O(O)", "length_ang": 2.051, "bond_order": 0.54, "charge": -0.5, "hydrogen_bonds_accepted": 1, "angle_from_the_leaving_atom": 71}]}, {"point": "saddle 3", "what": "Between the two ends of its descents, W6–O10 goes from 2.34 to 2.07 Å and H23 moves from O10 to O1.", "unstable_mode_per_cm": "195i", "that_mode_mostly_changes": ["O1–H23", "O10–H23"], "free_energy_at_25_C_kJ_per_mol": {"ωB97M-V": -86.4, "PBE0-D3(BJ)": -71.9, "r²SCAN-D4": -96.6, "LC-ωPBE-D3(BJ)": -91.0, "ωB97M-V in C-PCM": -133.6}, "energy_without_thermal_terms_by_ωB97M-V_kJ_per_mol": -180.0, "centre": "W6", "centre's_charge": 2.05, "centre's_neighbours": [{"atoms": "W6–N5", "group": "NH₂(W), which leaves", "length_ang": 2.235, "bond_order": 0.43, "charge": -0.95, "hydrogen_bonds_accepted": 0}, {"atoms": "W6–O7", "group": "OH", "length_ang": 1.937, "bond_order": 0.78, "charge": -0.83, "hydrogen_bonds_accepted": 0, "angle_from_the_leaving_atom": 167}, {"atoms": "W6–O8", "group": "O", "length_ang": 1.738, "bond_order": 1.68, "charge": -0.71, "hydrogen_bonds_accepted": 0, "angle_from_the_leaving_atom": 89}, {"atoms": "W6–O9", "group": "O", "length_ang": 1.756, "bond_order": 1.53, "charge": -0.76, "hydrogen_bonds_accepted": 1, "angle_from_the_leaving_atom": 87}, {"atoms": "W6–O10", "group": "OH(O)", "length_ang": 2.226, "bond_order": 0.25, "charge": -0.47, "hydrogen_bonds_accepted": 0, "angle_from_the_leaving_atom": 86}, {"atoms": "W6–O11", "group": "O(O)", "length_ang": 2.045, "bond_order": 0.5, "charge": -0.51, "hydrogen_bonds_accepted": 1, "angle_from_the_leaving_atom": 78}], "other_changing_bonds": [{"atoms": "O1–H23", "length_ang": 1.275, "bond_order": 0.35}, {"atoms": "O10–H23", "length_ang": 1.135, "bond_order": 0.49}]}, {"point": "intermediate 3", "what": "an intermediate with the bond whole, and a new group other than water on the metal", "molecules": "W₂H₈NO₁₀⁻ + H₂O", "free_energy_at_25_C_kJ_per_mol": {"ωB97M-V": -130.6, "PBE0-D3(BJ)": -114.6, "r²SCAN-D4": -144.6, "LC-ωPBE-D3(BJ)": -130.5, "ωB97M-V in C-PCM": -176.1}, "energy_without_thermal_terms_by_ωB97M-V_kJ_per_mol": -240.3, "centre": "W6", "centre's_charge": 2.05, "centre's_neighbours": [{"atoms": "W6–N5", "group": "NH₂(W), which leaves", "length_ang": 2.215, "bond_order": 0.48, "charge": -0.93, "hydrogen_bonds_accepted": 0}, {"atoms": "W6–O7", "group": "OH", "length_ang": 1.983, "bond_order": 0.69, "charge": -0.86, "hydrogen_bonds_accepted": 0, "angle_from_the_leaving_atom": 154}, {"atoms": "W6–O8", "group": "O", "length_ang": 1.718, "bond_order": 1.78, "charge": -0.65, "hydrogen_bonds_accepted": 0, "angle_from_the_leaving_atom": 91}, {"atoms": "W6–O9", "group": "OH", "length_ang": 1.981, "bond_order": 0.68, "charge": -0.82, "hydrogen_bonds_accepted": 1, "angle_from_the_leaving_atom": 77}, {"atoms": "W6–O10", "group": "O(O)", "length_ang": 1.978, "bond_order": 0.69, "charge": -0.44, "hydrogen_bonds_accepted": 1, "angle_from_the_leaving_atom": 77}, {"atoms": "W6–O11", "group": "O(O)", "length_ang": 1.969, "bond_order": 0.7, "charge": -0.45, "hydrogen_bonds_accepted": 0, "angle_from_the_leaving_atom": 119}, {"atoms": "W6–O13", "group": "OH₂", "length_ang": 2.391, "bond_order": 0.19, "charge": -0.75, "hydrogen_bonds_accepted": 0, "angle_from_the_leaving_atom": 89}]}, {"point": "saddle 4", "what": "Between the two ends of its descents, W6–N5 breaks.", "unstable_mode_per_cm": "60i", "that_mode_mostly_changes": ["N5–W6"], "free_energy_at_25_C_kJ_per_mol": {"ωB97M-V": -107.7, "PBE0-D3(BJ)": -94.0, "r²SCAN-D4": -117.5, "LC-ωPBE-D3(BJ)": -106.0, "ωB97M-V in C-PCM": -155.5}, "energy_without_thermal_terms_by_ωB97M-V_kJ_per_mol": -204.7, "centre": "W6", "centre's_charge": 2.08, "centre's_neighbours": [{"atoms": "W6–N5", "group": "NH₂(W), which leaves", "length_ang": 3.128, "bond_order": 0.06, "charge": -0.97, "hydrogen_bonds_accepted": 0}, {"atoms": "W6–O7", "group": "O", "length_ang": 1.735, "bond_order": 1.64, "charge": -0.74, "hydrogen_bonds_accepted": 0, "angle_from_the_leaving_atom": 175}, {"atoms": "W6–O8", "group": "OH", "length_ang": 1.915, "bond_order": 0.8, "charge": -0.82, "hydrogen_bonds_accepted": 0, "angle_from_the_leaving_atom": 72}, {"atoms": "W6–O9", "group": "O", "length_ang": 1.759, "bond_order": 1.49, "charge": -0.78, "hydrogen_bonds_accepted": 1, "angle_from_the_leaving_atom": 74}, {"atoms": "W6–O10", "group": "O(O)", "length_ang": 1.955, "bond_order": 0.68, "charge": -0.46, "hydrogen_bonds_accepted": 1, "angle_from_the_leaving_atom": 82}, {"atoms": "W6–O11", "group": "O(O)", "length_ang": 2.033, "bond_order": 0.5, "charge": -0.5, "hydrogen_bonds_accepted": 1, "angle_from_the_leaving_atom": 71}]}, {"point": "the products' complex", "molecules": "WH₇NO₅ + WHO₅⁻ + H₂O", "free_energy_at_25_C_kJ_per_mol": {"ωB97M-V": -183.9, "PBE0-D3(BJ)": -174.0, "r²SCAN-D4": -201.6, "LC-ωPBE-D3(BJ)": -185.4, "ωB97M-V in C-PCM": -222.9}, "energy_without_thermal_terms_by_ωB97M-V_kJ_per_mol": -284.5, "centre": "W6", "centre's_charge": 2.1, "centre's_neighbours": [{"atoms": "W6–N5", "group": "NH₃(W), which leaves", "length_ang": 5.863, "bond_order": 0, "charge": -0.81, "hydrogen_bonds_accepted": 0}, {"atoms": "W6–O7", "group": "OH", "length_ang": 1.901, "bond_order": 0.85, "charge": -0.83, "hydrogen_bonds_accepted": 0}, {"atoms": "W6–O8", "group": "O", "length_ang": 1.743, "bond_order": 1.6, "charge": -0.77, "hydrogen_bonds_accepted": 0}, {"atoms": "W6–O9", "group": "O", "length_ang": 1.763, "bond_order": 1.45, "charge": -0.8, "hydrogen_bonds_accepted": 2}, {"atoms": "W6–O10", "group": "O(O)", "length_ang": 2.008, "bond_order": 0.54, "charge": -0.51, "hydrogen_bonds_accepted": 1}, {"atoms": "W6–O11", "group": "O(O)", "length_ang": 1.951, "bond_order": 0.69, "charge": -0.5, "hydrogen_bonds_accepted": 0}]}], "net_reaction": {"about": "That bond's reaction with the neutral reagent, between separate molecules in the continuum with no explicit water, each at 1 mol/L but for water, which is pure. The form of [NH2][W](=[O])(=[O])[OH] that is used has NH₃(W) and O(W) in place of the named form's NH₂(W) and OH(W), since none was found that is clearly lower by ωB97M-V. Against eight measured equilibria, ωB97M-V's net reactions are 28 kJ/mol (109%) too favourable for the four in which HF replaces a borate's OH, and 6 (47%) off on average for the rest.", "smiles": "OO + [O]=[W](=[O])([OH])[NH][W](=[O])(=[O])[OH] >> [NH2][W](=[O])(=[O])[OH] + [O]=[W](=[O])([OH])[O]O", "free_energy_at_25_C_kJ_per_mol": {"ωB97M-V": -33.3, "PBE0-D3(BJ)": -30.6, "r²SCAN-D4": -47.6, "LC-ωPBE-D3(BJ)": -29.9, "CCSD(T)": -43.5, "ωB97M-V in C-PCM": -34.5}, "energy_without_thermal_terms_by_ωB97M-V_kJ_per_mol": -38.0}, "other_saddles_or_held_points": {"about": "These are the structures' own B3LYP-D4 energies, with no thermal terms, above the reactants' complex. None is on the paths above.", "list": [{"between": ["the products' complex", "intermediate 2"], "is_a_saddle": true, "energy_kJ_per_mol": 30.4, "changing_bonds_ang": ["N–W 3.47"]}]}, "starts_in_the_search": 7573, "series": ["MO₂(OH)–NHMO₂OH, in which what changes is the element M", "WO₂(OH)–NHWO₂OH with each etchant"], "structures_ang": {"the separate cluster": ["O 1.040 -1.077 -1.860", "W 0.674 -1.656 -0.275", "O 2.083 -2.374 0.423", "O -0.694 -2.953 -0.305", "N 0.185 -0.097 0.815", "W -0.658 1.573 0.216", "O -1.735 1.180 -1.079", "O 0.614 2.803 -0.432", "O -1.555 2.213 1.544", "H -1.362 -2.948 -1.013", "H 0.420 -0.152 1.815", "H 0.988 3.489 0.150"], "the reactants' complex": ["O 1.545 2.930 1.021", "W 0.732 1.693 0.119", "O -1.159 1.255 0.481", "O 0.027 2.722 -1.332", "N 0.917 0.251 1.791", "W 0.372 -1.840 1.375", "O -0.444 -2.529 -0.016", "O 0.616 -3.079 2.565", "O -1.262 -0.951 2.082", "O -1.534 0.936 -2.730", "O -2.544 0.638 -1.743", "O 2.154 -1.740 0.650", "O 0.220 -1.032 -2.333", "O 1.900 0.673 -0.720", "H -0.540 2.224 -1.973", "H -2.090 0.885 -0.887", "H -0.110 -1.608 -1.609", "H 1.900 0.285 2.074", "H 0.374 0.597 2.587", "H -0.906 0.155 -2.649", "H -2.054 -1.504 1.979", "H 0.914 -0.500 -1.893", "H -1.356 0.519 1.109", "H 2.329 -0.980 0.051"], "saddle 1": ["O -0.026 3.363 -0.262", "W -0.505 1.816 -0.897", "O -2.077 1.548 0.168", "O -1.195 2.196 -2.453", "N 0.519 0.904 1.152", "W 0.689 -1.094 1.550", "O -0.845 -1.499 2.306", "O 1.983 -1.459 2.670", "O 0.842 -2.054 0.057", "O 3.191 -1.311 -0.934", "O 2.995 -0.162 -0.086", "O -0.932 -0.439 -1.400", "O -2.849 -1.054 0.437", "O 1.252 1.189 -1.544", "H -2.496 0.669 0.317", "H 2.415 0.423 -0.657", "H -1.723 -0.797 -0.933", "H 1.426 1.378 1.206", "H -0.071 1.344 1.867", "H 2.367 -1.827 -0.722", "H -3.712 -1.482 0.540", "H -2.278 -1.356 1.180", "H 1.244 0.761 -2.415", "H -0.212 -1.058 -1.145"], "intermediate 1": ["O 0.187 3.389 0.145", "W -0.340 1.955 -0.686", "O -1.984 1.670 0.252", "O -0.901 2.548 -2.228", "N 0.522 0.743 1.255", "W 0.642 -1.317 1.337", "O -0.944 -1.637 2.028", "O 1.826 -1.974 2.448", "O 0.666 -2.161 -0.237", "O 3.132 -1.426 -0.812", "O 2.708 -0.421 0.125", "O -0.886 -0.198 -1.504", "O -2.889 -0.883 0.231", "O 1.415 1.288 -1.326", "H -2.449 0.799 0.293", "H 2.301 0.286 -0.478", "H -1.721 -0.542 -1.114", "H 1.426 1.193 1.433", "H -0.105 1.077 1.994", "H 2.299 -1.967 -0.864", "H -3.781 -1.249 0.324", "H -2.330 -1.283 0.939", "H 1.435 1.013 -2.256", "H -0.231 -0.903 -1.299"], "saddle 2": ["O -2.682 1.706 -1.087", "W -1.806 0.239 -0.179", "O -3.091 -0.351 0.846", "O -1.726 -0.943 -1.458", "N -0.265 -0.579 0.993", "W 1.749 -1.780 0.391", "O 1.294 -2.932 1.621", "O 3.222 -2.417 -0.302", "O 0.649 -2.309 -1.132", "O 1.887 -0.227 -2.349", "O 1.921 0.085 -0.940", "O -1.665 1.892 1.576", "O 2.471 -0.426 1.594", "O -0.057 1.413 -0.623", "H -2.466 2.628 -0.878", "H 0.975 0.779 -0.798", "H -2.526 2.236 1.865", "H 0.131 0.156 1.583", "H -0.704 -1.233 1.647", "H 1.379 -1.073 -2.340", "H -0.262 -1.954 -1.226", "H 2.885 0.349 1.185", "H -0.179 2.070 -1.324", "H -1.137 2.671 1.335"], "intermediate 2": ["O -2.440 -0.272 -0.426", "W -0.907 0.484 -1.418", "O -1.777 1.235 -2.742", "O -0.348 -1.041 -2.033", "N 0.049 0.240 0.699", "W 1.835 -0.969 0.837", "O 0.585 -2.313 1.295", "O 2.898 -1.083 2.218", "O 2.612 -1.640 -0.576", "O 3.775 1.046 0.129", "O 2.362 0.967 0.407", "O -1.704 2.382 -0.132", "O -1.886 -2.759 0.483", "O 0.650 1.608 -1.582", "H -1.913 -3.353 -0.283", "H 1.388 1.475 -0.939", "H -2.877 0.276 0.243", "H 0.231 1.182 1.056", "H -0.670 -0.153 1.309", "H 4.159 1.174 1.017", "H -0.339 -2.493 0.947", "H -2.156 -1.871 0.131", "H -1.040 3.091 -0.102", "H -2.488 2.787 -0.538"], "saddle 3": ["O 0.241 1.237 1.004", "W -0.949 -0.365 1.787", "O 0.304 -1.014 2.793", "O -2.252 -1.521 1.910", "N -0.256 -1.328 -0.054", "W 0.829 -0.852 -1.949", "O 1.486 -0.101 -3.608", "O 0.299 -2.368 -2.612", "O 2.323 -1.135 -1.070", "O 0.578 1.285 -1.378", "O -0.611 0.599 -1.923", "O 2.970 0.536 1.105", "O -2.304 0.634 0.148", "O -1.637 1.047 2.916", "H -0.028 2.097 1.358", "H -1.125 -1.734 -0.415", "H -1.805 0.686 -0.712", "H 0.265 -2.136 0.303", "H -2.496 1.438 2.690", "H 1.946 0.753 -3.569", "H 2.875 -0.080 0.348", "H -3.111 0.128 -0.037", "H 0.405 1.330 -0.258", "H 2.053 0.862 1.221"], "intermediate 3": ["O 1.028 0.348 2.627", "W -0.839 0.603 2.139", "O -1.343 0.724 3.806", "O -2.550 -0.004 1.512", "N -0.181 -0.971 0.701", "W 1.168 -0.616 -1.018", "O 1.661 0.168 -2.772", "O 1.069 -2.266 -1.488", "O -0.569 0.103 -1.642", "O 2.415 -0.801 0.506", "O 3.100 -0.401 -0.703", "O -3.114 -0.513 -1.074", "O 1.325 1.677 -0.360", "O -0.752 2.193 1.407", "H -2.784 -0.230 0.573", "H -1.003 -1.430 0.303", "H -0.472 0.590 -2.476", "H 0.285 -1.698 1.253", "H -2.187 -0.327 -1.378", "H 2.615 0.269 -2.911", "H 2.127 1.883 0.146", "H 0.578 2.015 0.186", "H 1.687 0.133 1.937", "H -3.264 -1.449 -1.274"], "saddle 4": ["O 1.082 1.799 -1.016", "W 1.932 -0.338 -0.857", "O 2.650 -0.228 -2.441", "O 2.213 -1.981 -0.361", "N -0.027 -0.557 -1.277", "W -2.542 0.384 0.329", "O -4.026 0.869 1.086", "O -3.028 0.272 -1.519", "O -2.243 -1.274 0.835", "O -1.196 1.409 1.308", "O -1.363 1.998 -0.043", "O -0.063 -2.297 2.134", "O 1.151 -0.024 1.335", "O 3.349 0.717 0.021", "H 0.793 -0.888 1.676", "H -0.419 0.005 -2.031", "H 0.297 -3.051 1.643", "H 1.637 2.466 -0.582", "H -0.379 -1.511 -1.343", "H -0.887 -2.047 1.651", "H 3.168 0.922 0.951", "H 0.372 0.579 1.352", "H 0.151 1.921 -0.670", "H -2.622 0.856 -2.179"], "the products' complex": ["O -2.230 -1.482 -2.400", "W -1.188 -0.419 -1.504", "O -0.802 -1.582 -0.010", "O -2.255 0.700 -0.651", "N 0.676 -1.585 -2.335", "W -0.560 1.010 2.775", "O -2.297 0.899 2.010", "O -0.908 1.350 4.449", "O 0.082 -0.622 2.589", "O -0.126 2.418 1.411", "O 0.987 2.119 2.350", "O 2.293 -0.722 0.827", "O 0.610 0.766 -0.659", "O -0.705 0.732 -3.007", "H -0.457 -1.233 0.836", "H 1.568 -1.172 -2.053", "H 0.676 -1.611 -3.357", "H 0.687 -2.555 -2.007", "H 1.665 -0.762 1.580", "H -2.350 0.876 1.013", "H 3.056 -0.227 1.162", "H 1.286 0.235 -0.155", "H 0.315 1.465 -0.025", "H -0.024 1.401 -2.838"]}, "run_times": ["search by a learned potential (OrbMol-v2) plus a model of solvation (24 atoms): 719 s on 32 vCPUs (AMD EPYC).", "convergence of saddles, with the descents to their ends, by B3LYP-D4 in C-PCM water, in PySCF, 17 runs (24 atoms): 517 to 2,416 s each on 16 vCPUs (AMD EPYC, Intel Xeon).", "relaxation of the lowest candidates by B3LYP-D4 in C-PCM water, in PySCF, 10 runs (24 atoms): 199 to 945 s each on 16 vCPUs (AMD EPYC, Intel Xeon).", "search by a learned potential (OrbMol-v2) plus a model of solvation, 7 runs (8 to 24 atoms): 17 to 1,781 s each on 16 vCPUs (AMD EPYC, Intel Xeon).", "vibrations by B3LYP-D4 in C-PCM water, in PySCF, 12 runs (24 atoms): 594 to 1,305 s each on 32 vCPUs (AMD EPYC, Intel Xeon).", "def2-TZVPD single points in PySCF, in four functionals in SMD water, and in ωB97M-V also in C-PCM and a vacuum, 24 runs (24 atoms): 684 to 1,404 s each on 8 vCPUs (AMD EPYC, Intel Xeon).", "relaxation of the lowest candidates by B3LYP-D4 in C-PCM water, in PySCF (12 atoms): 436 s on 8 vCPUs (Intel Xeon).", "vibrations by B3LYP-D4 in C-PCM water, in PySCF (12 atoms): 219 s on 16 vCPUs (AMD EPYC).", "relaxation of the lowest candidates by B3LYP-D4 in C-PCM water, in PySCF, 6 runs (4 to 12 atoms): 19 to 207 s each on 4 vCPUs (AMD EPYC, Intel Xeon).", "vibrations by B3LYP-D4 in C-PCM water, in PySCF, 6 runs (4 to 12 atoms): 13 to 170 s each on 4 vCPUs (AMD EPYC).", "search by a learned potential (OrbMol-v2) plus a model of solvation, with no result as it stopped with an error: 42 s on 16 vCPUs (Intel Xeon).", "def2-TZVPD single points in PySCF, in four functionals in SMD water, and in ωB97M-V also in C-PCM and a vacuum, 7 runs (4 to 12 atoms): 22 to 592 s each on 4 vCPUs (AMD EPYC, Intel Xeon).", "search by a learned potential (OrbMol-v2) plus a model of solvation, 3 runs (4 to 8 atoms): 38 to 216 s each on 4 vCPUs (AMD EPYC, Intel Xeon)."]}